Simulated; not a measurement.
{"step": "SiH2Cl2* → SiH2Cl* + Cl*", "face": "C49-TiSi₂(021)", "about": "Part of a network of reactions for the thermal atomic layer deposition of TiSi2 on itself. The slab was cut from the crystal at rev-vdW-DF2's lattice (a = 3.537, b = 13.585, c = 3.572 Å), and is 8.6 Å thick, with its lowest 56% of atoms held and Si outermost. In rev-vdW-DF2 it had the lowest surface energy, by only 0.1%, of 34 endings of 9 low-index faces that aren't polar, each in its smallest cell, at chemical potentials midway between those of the film's equilibria with its two neighbouring solids. In rev-vdW-DF2's tests of this slab with Cl, CO and an adatom, a finer k-mesh than the energies' moved an energy of adsorption by up to 0.010 eV (0.7%), a wider cell (where the site was the same) by 0.01 eV (0.8%), and more held layers by 0.04 eV (3.3%), where the percentages are of those energies' mean size. By rev-vdW-DF2's static energies this ending would take up more Si even at the film's Si-poor limit, so a lone fragment here binds to a face that would probably be partly covered. The solid TiSi2 of a cycle's reactions is the usual form, against which this one's static energy is -0.015 eV an atom in rev-vdW-DF2. The film is taken to be this form of the crystal, though it may grow in another, or be amorphous.", "method": "Plane-wave PAW DFT in our DFT code. rev-vdW-DF2 made the structures and vibrations, from starts that learned potentials proposed, and r²SCAN+rVV10, optB88-vdW and RPBE are single points on those structures. optB88-vdW is close kin to rev-vdW-DF2, so their agreement shows little, and RPBE has no dispersion, so it binds large fragments too weakly. A star marks what is adsorbed. Each fragment is alone in its cell on a clean face, where a film that grows is crowded and rough. Energies are electronic, with no zero-point energy unless they say so. The slab is Ti30Si60, with its lowest 50 atoms held, in a cell of 1.36 nm² by 25 Å, with a dipole correction. Its k-mesh is 2×2 shifted for structures and 3×3 for energies, which are extrapolated from a Gaussian smearing of 0.2 eV. Each energy had a search for lower electronic states. rev-vdW-DF2's also tested for a magnet, and the other methods have spin only where it found one. Wavenumbers are with the slab held still, so by the reduced mass the stretch of a bond to one of its atoms is too low, by up to about half where that atom is much the lighter. Reactants and products are each at their lowest found, and apart, from runs that aren't among those timed here. For a metal complex that any cycle doses, a whole silane, H2, O2, O3 and N2O, that is only among the forms in which it lands from the gas. Free molecules and solids were relaxed in rev-vdW-DF2 too, in cells and meshes of their own, and each method has one cutoff for them and the slab. Atoms count as bonded within 1.22 times the sum of their covalent radii plus 0.1 Å, and hollows of different stacking aren't told apart.", "search": "The learned potential PET-MAD began 18 scans and 40 guesses with the bonds half made, and refined the lowest, which it also tried at 24 other places. Another learned potential climbed from 32 copies of the lowest tops. DFT tried 2 of the lowest paths, and a lower one may exist. Moves between sites and conformers are taken to be faster than the step. One calculator jumped between all these structures, which is the likely cause of any warning on its trajectory's energy.", "known_errors": ["Against 15 barriers of small molecules on Ru, Rh, Ir and NiAl, derived from measurements (three are those of functionals that match molecular beams, one of them RPBE), the mean absolute error was 0.41 eV (46% of the mean size) in rev-vdW-DF2, 0.50 (55%) in r²SCAN+rVV10, 0.35 (39%) in optB88-vdW and 0.16 (18%) in RPBE. On average rev-vdW-DF2 put the 7 from the gas 0.56 eV (77%) too low, the 5 splittings on the surface 0.29 eV (31%) too low and the 3 recombinations 0.28 eV (22%) too high. In rev-vdW-DF2, 29 differences between them of over 0.2 eV (0.87 on average) were 58% off, and 86% had the right sign. So rev-vdW-DF2 missed our pass mark (0.2 eV and 25%, with differences under 50% off and 85% right in sign). RPBE met it. Trends between faces are barely tested. No measured case had a halogen, a precursor or a large ligand, or was on Mo or a silicide.", "A random 162 steps were searched again on PET-MAD alone, about three times as hard and from another seed. In rev-vdW-DF2 its top was over 0.1 eV lower (about 14% of a typical barrier) in 24, and that much higher in 11. Only 10 of the lower ones were converged saddles that lead to the products, and those were at most 0.5 eV lower.", "As a test of the program alone, VASP made r²SCAN+rVV10 single points on the same structures for 1099 steps of smaller fragments without spin. Its barriers differed from our DFT code's by a mean 0.004 eV (0.6% of their mean size), and by at most 0.03."], "outcome": "The top is a saddle that was converged on DFT's forces, with a negative curvature along its mode. DFT relaxations from its two sides gave the structures before and after it. Those could stop at 0.05 eV/Å, so either may be a shelf and no true minimum. It's the highest point of a path of several stages, not all of which DFT followed.", "top_above_the_reactants_eV": {"r²SCAN+rVV10": 0.41, "optB88-vdW": 0.47, "RPBE": 0.83}, "top_above_the_free_molecule_eV": {"r²SCAN+rVV10": 0.08, "optB88-vdW": 0.05, "RPBE": 0.99, "signs": "too near zero to tell"}, "reaction_energy_eV": {"rev-vdW-DF2": -1.32, "r²SCAN+rVV10": -1.44, "optB88-vdW": -1.19, "RPBE": -0.82, "range": "0.62 eV, 52% of their mean size (0.25 eV without RPBE)", "signs": "agree"}, "rates": {"about": "By transition-state theory, at kT/h over the highest in free energy of the top and the two sides, with no tunnelling, diffusion or count of equivalent paths. Where two fragments meet, a constant is per site, and is to be multiplied by both coverages. The adsorbate's atoms vibrate harmonically on a rigid slab, with imaginary modes and those under 50 cm⁻¹ raised to that, which understates the entropy of what is loosely bound.", "°C": [200, 300, 400], "forward": {"rev-vdW-DF2_zero_point_change_to_the_top_eV": -0.06, "rev-vdW-DF2_prefactor_over_the_top_at_300_°C_per_s": "2.3e+11", "log10_rate_constant_per_s": {"rev-vdW-DF2": [8.7, 9.2, 9.5], "r²SCAN+rVV10": [7.5, 8.2, 8.7], "optB88-vdW": [7.0, 7.7, 8.3], "RPBE": [3.1, 4.6, 5.6], "range": [5.6, 4.6, 3.9], "range_without_RPBE": [1.7, 1.5, 1.2]}}, "backward": {"rev-vdW-DF2_zero_point_change_to_the_top_eV": -0.04, "rev-vdW-DF2_prefactor_over_the_top_at_300_°C_per_s": "5.9e+12", "log10_rate_constant_per_s": {"rev-vdW-DF2": [-4.2, -1.2, 0.9], "r²SCAN+rVV10": [-6.6, -3.2, -0.8], "optB88-vdW": [-4.5, -1.5, 0.7], "RPBE": [-4.4, -1.4, 0.8], "range": [2.4, 2.0, 1.7], "range_without_RPBE": [2.4, 2.0, 1.7]}}, "from_the_gas": {"about": "Of an ideal gas that is trapped at every collision, and then either leaves or takes this step, on 15 sites a nm².", "collisions_per_site_and_s_at_10_Pa": [8000.0, 7300.0, 6700.0], "log10_chance_per_collision": {"rev-vdW-DF2": [-4.0, -4.0, -3.9], "r²SCAN+rVV10": [-5.1, -4.9, -4.7], "optB88-vdW": [-4.8, -4.6, -4.4], "RPBE": [-14.8, -12.9, -11.5], "range": [10.8, 8.9, 7.6], "range_without_RPBE": [1.1, 0.9, 0.8]}}}, "in_rev-vdW-DF2": {"apart": {"SiH2Cl2*": "no bond to the slab", "Cl*": "Cl to 1 Si and 1 Ti", "SiH2Cl*": "Si to 1 Si and 1 Ti; H to 1 Ti"}, "along_the_path": {"before": {"eV_against_the_top_on_the_structures_mesh": -0.09, "parting_Cl1–Si2_Å": 2.31, "bonded": "Cl to 1 Ti; Si to 2 Si and 1 Ti; H to 1 Ti"}, "top": {"eV_against_the_top_on_the_structures_mesh": 0.0, "parting_Cl1–Si2_Å": 2.56, "bonded": "Cl to 1 Ti; Si to 2 Si and 1 Ti; H to 1 Ti"}, "after": {"eV_against_the_top_on_the_structures_mesh": -0.42, "parting_Cl1–Si2_Å": 3.56, "bonded": "Cl to 1 Si and 1 Ti; Si to 1 Si and 1 Ti; H to 1 Ti"}}, "at_the_top": {"bonds_to_the_slab_Å": {"Cl1–Ti(s)": [2.68], "Si2–Si(s)": [2.44, 2.72], "Si2–Ti(s)": [2.73], "H3–Ti(s)": [1.86]}, "own_bonds_Å": {"Cl1–Si2": 2.56, "Si2–H3": 1.64, "Si2–H4": 1.49, "Si2–Cl5": 2.13}, "bader_charge_e": -0.71, "bader_charges_e": {"Cl1": -0.62, "Si2": 1.83, "H3": -0.6, "H4": -0.6, "Cl5": -0.71}, "work_function_eV": {"clean": 4.95, "with_it": 5.23}, "d_band_centre_of_the_bonded_atoms_when_clean_eV": 1.01, "largest_move_of_a_slab_atom_Å": 0.23, "wavenumbers_cm-1": "89i 60 74 84 108 147 204 259 420 464 697 755 1250 1393 2128", "structure_Å": "Cl1 0.00 0.00 1.41; Si2 -2.20 1.31 1.45; H3 -3.29 2.30 0.72; H4 -1.43 2.32 2.23; Cl5 -3.48 0.62 3.01; Ti(s) -0.34 -0.45 -1.21; Ti(s) -3.02 1.90 -1.08; Si(s) -0.44 2.31 -0.36; Si(s) -2.86 -0.61 0.08"}}, "notes": ["SiH2Cl2* is taken as it lands from the gas, with no full bond from its Si to the slab. A form with one may be much lower, and may be the one in which it lands on another face.", "In RPBE the reactant lies above the free molecule at this structure, so that method's rates here mean little."], "run_times": ["a search for a fragment's poses with the learned potential PET-MAD (95 atoms): 527 s on 16 vCPUs (AMD EPYC).", "a search for a step's saddles with the learned potential PET-MAD (95 atoms): 1,721 s on 16 vCPUs (AMD EPYC).", "rev-vdW-DF2 search for a saddle and its ends in our DFT code, with the learned potential PET-MAD choosing the steps (95 atoms): 667 s on 16 vCPUs (AMD EPYC).", "rev-vdW-DF2 relaxation of a slab in our DFT code (90 atoms): 52 s on 16 vCPUs (Intel Xeon).", "rev-vdW-DF2 single point on a slab in our DFT code, with a search for lower electronic states, 3 runs (90 to 95 atoms): 31 to 283 s each on 16 vCPUs (AMD EPYC, Intel Xeon).", "r²SCAN+rVV10 single point on a slab in our DFT code, with a search for lower electronic states, 2 runs (90 to 95 atoms): 119 to 329 s each on 16 vCPUs (AMD EPYC, Intel Xeon).", "optB88-vdW single point on a slab in our DFT code, with a search for lower electronic states, 2 runs (90 to 95 atoms): 33 to 44 s each on 16 vCPUs (AMD EPYC).", "RPBE single point on a slab in our DFT code, with a search for lower electronic states, 2 runs (90 to 95 atoms): 37 to 44 s each on 16 vCPUs (AMD EPYC).", "searches for saddles and their ends with a learned potential, and not DFT (95 atoms): 22 s on one shared H100.", "rev-vdW-DF2 force constants of an adsorbate by finite differences in our DFT code (95 atoms): 1,122 s on 16 vCPUs (Intel Xeon)."]}